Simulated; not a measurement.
{"formula": "YScO3", "space_group": "Ibca", "property": "surface energy and band edges", "of": {"face": "(1 0 1)", "terminations": ["ScO2, with O at 0.11 Å beneath it as cut", "YO2, with O at 0.18 Å beneath it as cut"]}, "method": {"name": "r²SCAN on a slab, with HSE06 for the band edges that are marked so", "program": "dft", "known_error": "In our tests on ten faces, ionisation energies were on average 0.4 eV off in HSE06 and 0.8 in r²SCAN, and up to 1.1 and 1.7 too low (MgO), and seven faces' affinities 0.3 and 0.4 eV off on average, and up to 0.9 and 1.2; the surface energy is untested."}, "notes": ["The band edges are the crystal's own, and leave out the face's states in the gap, which either side may hold.", "The cut breaks 8.1 Sc–O (2.10 to 2.21 Å) and 8.1 Y–O (2.20 to 2.29 Å) bonds per nm², for the two new faces together.", "The slab's two sides differ, so its energy and stress are their means, and any pair of numbers is in the order of the terminations.", "The slab is bare and stoichiometric. A learned potential (PET-OMat) chose its cut and starting positions, from which r²SCAN relaxed it, with its middle held. A reconstruction may have been missed.", "The remaining notes are on the crystal's structure and ground state.", "The gap in r²SCAN is typically 20 to 30% too narrow, by our tests."], "caution": "Some of these results are doubtful; see the notes after them.", "structure": {"cell": {"a": 10.187, "b": 10.213, "c": 10.293}, "sites": [["Y", "8d", 0.25, 0.0322, 0], ["Y", "8e", 0, 0.25, 0.0361], ["Sc", "8b", 0.25, 0.25, 0.25], ["Sc", "8c", 0.4626, 0, 0.25], ["O", "16f", 0.1098, 0.1505, 0.8744], ["O", "16f", 0.1163, 0.1082, 0.1616], ["O", "16f", 0.1577, 0.1224, 0.6182]], "relaxed_in": "r²SCAN", "starting_structure": "an ordered model of a disordered alloy, made by putting other elements into a structure from the Materials Project or the Crystallography Open Database and relaxing it with the learned potential PET-OMat", "slab": {"atoms": 120, "thickness_A": 21.7, "surface_cell": {"a": 8.86, "b": 8.86, "gamma": 70.4}}}, "values": {"mean_surface_energy_J_per_m2": 1.32, "ionisation_energy_eV": [5.22, 5.43], "electron_affinity_eV": [0.69, 0.89], "ionisation_energy_hse06_eV": [5.91, 6.11], "electron_affinity_hse06_eV": [0.3, 0.49], "filled_surface_states_above_valence_top_eV": 0.25, "empty_surface_states_below_conduction_bottom_eV": 0.63, "mean_tensile_surface_stress_averaged_over_directions_N_per_m": 0.5, "outer_atoms_move_out_from_slab_middle_A": [{"Sc": -0.31, "O": {"least": -0.17, "greatest": -0.02}}, {"Y": -0.14, "O": -0.08}]}, "ground_state": {"method": "r²SCAN", "program": "dft", "energy_above_hull_meV_per_atom": 38, "magnetic_order": "none"}, "notes_on_the_results": {"notes": ["The lowest of the face's empty states lies only 1.32 eV under the lower of the two vacuum levels. If it's on that side, it may reach well outside the face.", "The remaining notes are on the crystal's structure and ground state.", "Another structure of this formula, one from the Materials Project in space group Pnma, lies 23 meV per atom below the crystal."]}, "run_times": {"this_property": ["The learned potential PET-OMat, first guess at the structure, which DFT may not use (40 atoms): 9 s on 4 vCPUs (Intel Xeon).", "The learned potential PET-OMat, screening and relaxations of candidate slabs, 4 runs: from 70 s (at most 128 atoms, 1 face) to 5.5 min (at most 200 atoms, 4 faces) on 16 vCPUs, summing to 12 min.", "r²SCAN relaxation in a fixed cell (160 atoms, 4 k-points, cell with vacuum, 6 steps): 8 s on one H100 GPU.", "r²SCAN relaxation in a fixed cell, 5 runs (4 k-points, cell with vacuum): from 33 s (80 atoms, 6 steps) to 3.9 min (240 atoms, 4 steps) on 16 vCPUs (AMD EPYC), summing to 7.0 min.", "r²SCAN single point (160 atoms, 4 k-points, cell with vacuum): 5 s on one H100 GPU.", "r²SCAN single point, 3 runs (40 atoms, 36 k-points): 26 to 82 s each on 4 vCPUs, summing to 2.2 min.", "r²SCAN single point, 10 runs (cell with vacuum): from 21 s (80 atoms, 4 k-points) to 2.6 min (240 atoms, 4 k-points) on 16 vCPUs (AMD EPYC), summing to 11 min.", "r²SCAN single point with band energies, 3 runs (cell with vacuum): from 3.4 min (120 atoms, 9 k-points, bands at 20 k-points) to 6.4 min (240 atoms, 4 k-points, bands at 14 k-points) on 16 vCPUs (AMD EPYC), summing to 13 min.", "r²SCAN single point with band energies (40 atoms, 16 k-points, bands at 1 k-point): 17 s on 4 vCPUs (AMD EPYC).", "HSE06 single point with band energies (40 atoms, 16 k-points, bands at 2 k-points): 53 s on 16 vCPUs (AMD EPYC).", "HSE06 single point (160 atoms, 1 k-point, cell with vacuum): 31 min on 32 vCPUs (Intel Xeon).", "HSE06 single point, 2 runs (80 atoms, 4 k-points, cell with vacuum): 45 min each on 16 vCPUs (AMD EPYC).", "Together these used 52 vCPU-hours and 13 s of an H100.", "These runs were for 3 cuts of its faces together."]}}